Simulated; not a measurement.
{"formula": "Cd(SO2)2(AsF6)2", "space_group": "Fdd2", "property": "spin–orbit splittings at the band edges", "method": {"name": "r²SCAN with spin–orbit coupling", "program": "dft", "known_error": "In our tests on 11 semiconductors with no atom heavier than tellurium, r²SCAN's split-off energies were typically 5% under the measured ones (in Carrier and Wei, arXiv:cond-mat/0403409), while its gaps are usually too narrow, and its spin splittings have had only one test against measurement (Sakano et al., arXiv:1205.3005)."}, "notes": ["The bands, and so the gap, were made self-consistent with spin–orbit coupling, with no atom moved.", "The remaining notes are on the crystal's structure and ground state.", "The gap of a halide in r²SCAN is typically 25 to 35% too narrow, by our tests."], "caution": "The crystal's structure or ground state is in some doubt; see the notes after the results.", "structure": {"cell": {"a": 15.277, "b": 17.871, "c": 8.398}, "sites": [["Cd", "8a", 0, 0, 0.0424], ["As", "16b", 0.0793, 0.196, 0.9314], ["S", "16b", 0.0752, 0.1221, 0.4273], ["O", "16b", 0.0586, 0.0755, 0.2911], ["O", "16b", 0.1124, 0.4325, 0.656], ["F", "16b", 0.0031, 0.1985, 0.0827], ["F", "16b", -0.0011, 0.1847, 0.7917], ["F", "16b", 0.0908, 0.4414, 0.0372], ["F", "16b", 0.0867, 0.4547, 0.3251], ["F", "16b", 0.084, 0.097, 0.955], ["F", "16b", 0.0749, 0.293, 0.9123]], "relaxed_in": "r²SCAN", "starting_structure": "a calculated one from the Materials Project"}, "values": {"r²SCAN_gap_without_the_coupling_eV": 3.73, "r²SCAN_gap_with_the_coupling_eV": 3.73, "valence_top_at": "Γ", "conduction_bottom_at": "Γ", "valence_spin_splitting_meV": 0, "valence_spin_splitting_coefficient_α_eV_Å": "under 0.05", "conduction_spin_splitting_meV": 0, "conduction_spin_splitting_coefficient_α_eV_Å": "under 0.05"}, "ground_state": {"method": "r²SCAN", "program": "dft", "energy_above_hull_meV_per_atom": 26, "magnetic_order": "none"}, "notes_on_the_results": {"notes": ["Without the coupling, the valence edge at Γ has three levels within 158 meV. With it, the second pair of levels there lies 152 meV lower than the first, and the third 160 meV lower. The closest fit to one threefold level has a split-off energy of 6.9 meV. That doesn't count as a value, since unrelated levels can fit so small an energy by chance.", "Without the coupling, the conduction edge isn't a threefold level that lies clear of the other bands, so it gets no split-off energy.", "Spins at the valence edge: the band's two branches lie within 1 meV of each other. Near Γ they have no splitting that is linear in k, or one with a coefficient under 0.05 eV Å. The fit gives about 0.015, which is too small to be resolved here.", "Spins at the conduction edge: the band's two branches lie within 1 meV of each other. Near Γ they have no splitting that is linear in k, or one with a coefficient under 0.05 eV Å. The fit gives about 0.006, which is too small to be resolved here.", "The remaining notes are on the crystal's structure and ground state.", "The crystal's relaxation moved far from the starting structure."]}, "run_times": {"this_property": ["r²SCAN+SOC single point with band energies (42 atoms, 3×3×3 k-mesh, with a search for the band edges over many further k-points): 2.9 min on 16 vCPUs (AMD EPYC)."]}}